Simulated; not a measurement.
{"formula": "BaPaTaS6", "space_group": "P-31c", "property": "orbital make-up of the electronic states", "method": {"name": "r²SCAN+rVV10, with Löwdin's projections of the states", "program": "our DFT code", "known_error": "In our tests on 61 crystals, our DFT code and VASP agreed within 0.05 eV on a centre and 1 point on a share nine times in ten, but another choice of orbitals often changes a share by 10 to 60% of itself, and typically moves a centre by 0.1 eV, or by 0.3 for an early metal's d and 0.7 for a metal's p."}, "notes": ["Our DFT code projects the states on free atoms' orbitals, made orthogonal by Löwdin's method, and our own script averages over energy, so counts and shares are approximate.", "A shell's centre is the mean energy of the middle 80% of its filled states, over all its element's atoms, and its marks are the means around their 10% and 90% points. Its count includes its share of the bonds, so a formally empty shell has one too.", "Energies are from the valence-band top, and states are counted down to −12 eV, or −17 for Ba 5p, Pa 6d, Ta 5d and S 3p. A shell may have gaps between its marks, so its centre is a mean and needn't be a level. Weight in a distant band can pull a mark far out, and the centre too.", "In reality the 5f states of Pa are much changed by spin–orbit coupling and by correlation, which are left out, so their figures are only a rough guide.", "The shares of the highest filled and the lowest empty state are means over any states that are degenerate with them. Those within 0.3 eV can differ, since a flatter band nearby can outweigh that state.", "The rest of the states lies in shells that aren't named, such as most elements' outer s, or in no orbital, as between the atoms. Most metals' empty p shells aren't projected on, so their neighbours' counts and shares take in part of that weight.", "The empty d shell of Ba is projected on for the shares, and not for the counts.", "The d shells of Ba and Pa are wide enough to take in part of the neighbours' states, so their weight in the filled states can be too high.", "These states are calculated without spin–orbit coupling, which would split Ba 5p and Ta 5d.", "The remaining notes are on the crystal's structure and ground state.", "Few compounds of Pa have been made, so a missing competing phase is likelier than usual.", "The gap in r²SCAN+rVV10 is typically 20 to 30% too narrow, by our tests."], "values": {"filled_shells": {"Ba 5p": {"electrons_per_atom": 6.0, "centre_eV": -12.09, "lower_mark_eV": -12.6, "upper_mark_eV": -11.0}, "Pa 6d": {"electrons_per_atom": 2.7, "centre_eV": null, "lower_mark_eV": null, "upper_mark_eV": -1.0}, "Pa 5f": {"electrons_per_atom": 1.7, "centre_eV": -0.98, "lower_mark_eV": -3.5, "upper_mark_eV": -0.3}, "Ta 5d": {"electrons_per_atom": 3.4, "centre_eV": null, "lower_mark_eV": null, "upper_mark_eV": -1.8}, "S 3p": {"electrons_per_atom": 4.6, "centre_eV": -1.8, "lower_mark_eV": -3.4, "upper_mark_eV": -0.4}}, "shares_within_0.3_eV_of_the_valence_band_top_percent": {"S 3p": 86, "Pa 5f": 8, "Pa 6d": 1, "Ba 5d": 1, "Ta 5d": 1, "the rest": 3}, "shares_within_0.3_eV_of_the_conduction_band_bottom_percent": {"Pa 5f": 42, "Ta 5d": 38, "S 3p": 10, "Pa 6d": 4, "Ba 5d": 3, "the rest": 4}, "shares_of_the_highest_filled_state_percent": {"S 3p": 94, "Pa 5f": 2, "the rest": 4}, "shares_of_the_lowest_empty_state_percent": {"Pa 5f": 41, "Ta 5d": 38, "S 3p": 8, "Pa 6d": 6, "Ba 5d": 3, "the rest": 4}}, "structure": {"cell": {"a": 6.66, "c": 13.103}, "sites": [["Ba", "2b", 0, 0, 0], ["Pa", "2c", "1/3", "2/3", 0.25], ["Ta", "2d", "2/3", "1/3", 0.25], ["S", "12i", 0.0205, 0.3956, 0.6381]], "relaxed_in": "r²SCAN+rVV10", "starting_structure": "a calculated one from the Alexandria database"}, "ground_state": {"method": "r²SCAN+rVV10", "program": "our DFT code", "energy_above_hull_meV_per_atom": 52, "magnetic_order": "none"}, "notes_on_the_results": {"notes": ["Part of Pa 6d lies far down, among the s bands, which pull its lower mark down to −11.8 eV, and can pull its centre too, which comes out at −4.25 eV, so neither is given as a value.", "Part of Ta 5d lies far down, among the s bands, which pull its lower mark down to −9.4 eV, and can pull its centre too, which comes out at −3.39 eV, so neither is given as a value.", "The highest energy at which Ba 5p holds most of the states is −12.18 eV, with no empty range between that and the next filled states."]}, "run_times": {"this_property": ["Our DFT code, r²SCAN+rVV10 single point with density of states, 2 runs (18 atoms, 75 k-points, 500-point k-mesh for the density of states): 17 to 40 s each on 16 vCPUs.", "Of these, the runs added for the analysis of the shells (methods run: r²SCAN+rVV10) used 11 vCPU-minutes.", "Of these, the runs added for the analysis of the band edges (methods run: r²SCAN+rVV10) used 4.5 vCPU-minutes.", "A calculation may also rest on runs that weren't added for it."]}}